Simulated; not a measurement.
{"formula": "ZrRh7", "space_group": "Fm-3m", "property": "Bader charges", "method": {"name": "r²SCAN, with Bader's analysis of the density", "program": "our DFT code", "known_error": "In our tests on over 100 crystals, our DFT code's and VASP's mean charges of an element differed by 0.01 e in the median, and by about 0.3 e at most, in perchlorates, where our DFT code's match a calculation with all the electrons."}, "notes": ["Sites are numbered by element in the order of the structure's list, and are given only where an element's atoms differ by 0.05 e or more.", "A Bader charge is not an oxidation state: in a salt it's usually smaller, and in an alloy it also counts how the atoms share the space.", "Our own script averages the atoms' charges, and gives any maximum of the density on a bond between two like atoms of a non-metal or metalloid to those atoms.", "Electrons between the atoms, as in an electride, count as an atom's unless the density has a maximum there."], "structure": {"cell": {"a": 7.726}, "sites": [["Zr", "4a", 0, 0, 0], ["Rh", "4b", 0.5, 0.5, 0.5], ["Rh", "24d", 0, 0.25, 0.25]], "relaxed_in": "r²SCAN", "starting_structure": "a calculated one from the Alexandria database"}, "values": {"mean_charges_e": {"Zr": 1.74, "Rh": -0.25}, "charges_of_unlike_sites_e": {"Rh1": -0.02, "Rh2": -0.29}, "mean_basin_volumes_Å3": {"Zr": 11.3, "Rh": 14.9}}, "ground_state": {"method": "r²SCAN", "program": "our DFT code", "energy_above_hull_meV_per_atom": 4, "magnetic_order": "none"}, "run_times": {"this_property": ["Our DFT code, r²SCAN single point with Bader charges (8 atoms, 9×9×9 k-mesh): 11 s on 4 vCPUs (AMD EPYC)."]}}